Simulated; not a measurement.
{"formula": "Nb6NiIr", "space_group": "Pm-3", "property": "plasma frequency and Fermi velocity", "method": {"name": "r²SCAN", "program": "The DFT code and BoltzTraP2 26.3.1", "known_error": "In our tests on 28 metals, its plasma frequencies missed the measured ones by 13% in the median and were mostly too high, most of all in the magnets Fe and FeSn, at 1.7 and 2.6 times the measured."}, "notes": ["BoltzTraP2 interpolated the bands from 1482 irreducible k-points. The sums over the Fermi surface are at 300 K, without spin–orbit coupling. The plasma frequency is Drude's, unscreened. All electrons are taken to have one mean free path λ, which isn't calculated. Correlations that make electrons heavier are left out."], "values": {"plasma_frequency_eV": 2.75, "rms_fermi_velocity_1e5_m_per_s": 2.56, "resistivity_times_mean_free_path_1e-16_ohm_m2": 18.8}, "structure": {"cell": {"a": 5.111}, "sites": [["Nb", "6f", 0.2498, 0, 0.5], ["Ni", "1a", 0, 0, 0], ["Ir", "1b", 0.5, 0.5, 0.5]], "relaxed_in": "r²SCAN", "starting_structure": "a calculated one, made by putting other elements into a structure from the Materials Project or the Crystallography Open Database and relaxing it with the learned potential PET-OMat"}, "ground_state": {"method": "r²SCAN", "program": "dft", "energy_above_hull_meV_per_atom": 30, "magnetic_order": "none"}, "notes_on_the_results": {"notes": ["On their own k-mesh, these sums have 0.73 states per eV and atom at the Fermi level."]}, "run_times": {"this_property": ["r²SCAN single point with band energies, 2 runs (8 atoms, 432 k-points): 13 s (bands at 45 k-points) and 14 s (bands at 90 k-points) on 4 vCPUs (AMD EPYC).", "r²SCAN single point with band energies, 8 runs (8 atoms, 432 k-points): from 5 s (bands at 238 k-points) to 14 s (bands at 741 k-points) on 16 vCPUs (AMD EPYC), summing to 90 s.", "BoltzTraP2, band interpolation and Boltzmann transport, 5 runs (8 atoms): from 5 s (7 bands, 45 irreducible k-points) to 24 s (8 bands, 1,482 irreducible k-points) on 4 vCPUs (AMD EPYC), summing to 50 s.", "Together these used 29 vCPU-minutes."]}}